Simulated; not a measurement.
{"formula": "SrIn2I8", "space_group": "C2/m", "property": "orbital make-up of the electronic states", "method": {"name": "r²SCAN+rVV10, with Löwdin's projections of the states", "program": "our DFT code", "known_error": "In our tests on 61 crystals, our DFT code and VASP agreed within 0.05 eV on a centre and 1 point on a share nine times in ten, but another choice of orbitals often changes a share by 10 to 60% of itself, and typically moves a centre by 0.1 eV, or by 0.3 for an early metal's d and 0.7 for a metal's p."}, "notes": ["Our DFT code projects the states on free atoms' orbitals, made orthogonal by Löwdin's method, and our own script averages over energy, so counts and shares are approximate.", "A shell's centre is the mean energy of the middle 80% of its filled states, over all its element's atoms, and its marks are the means around their 10% and 90% points. Its count includes its share of the bonds, so a formally empty shell has one too.", "Energies are from the valence-band top, and states are counted down to −17 eV. A shell may have gaps between its marks, so its centre is a mean and needn't be a level. Weight in a distant band can pull a mark far out, and the centre too.", "The shares of the highest filled and the lowest empty state are means over any states that are degenerate with them. Those within 0.3 eV can differ, since a flatter band nearby can outweigh that state.", "The rest of the states lies in shells that aren't named, such as most elements' outer s, or in no orbital, as between the atoms. Most metals' empty p shells aren't projected on, so their neighbours' counts and shares take in part of that weight.", "The empty d shell of Sr is projected on for the shares, and not for the counts.", "The d shell of Sr is wide enough to take in part of the neighbours' states, so its weight in the filled states can be too high.", "These states are calculated without spin–orbit coupling, which would split I 5p and In 5p.", "The remaining notes are on the crystal's structure and ground state.", "The gap of a halide in r²SCAN+rVV10 is typically 25 to 35% too narrow, by our tests.", "With spin–orbit coupling a gap in r²SCAN+rVV10 is usually too narrow, so it needn't be nearer the real one than the gap without."], "caution": "The crystal's structure or ground state is in some doubt; see the notes after the results.", "structure": {"cell": {"a": 15.596, "b": 8.728, "c": 7.303, "beta": 93.88}, "sites": [["Sr", "2a", 0, 0, 0], ["In", "4i", 0.1813, 0, 0.6187], ["I", "4i", 0.1852, 0, 0.2429], ["I", "4i", 0.3444, 0, 0.7637], ["I", "8j", 0.0876, 0.2479, 0.7328]], "relaxed_in": "r²SCAN+rVV10", "starting_structure": "a calculated one from the Open Quantum Materials Database"}, "values": {"filled_shells": {"In 5s": {"electrons_per_atom": 1.0, "centre_eV": -5.74, "lower_mark_eV": -12.0, "upper_mark_eV": -4.8}, "In 5p": {"electrons_per_atom": 1.6, "centre_eV": null, "lower_mark_eV": null, "upper_mark_eV": -1.7}, "I 5p": {"electrons_per_atom": 5.3, "centre_eV": -1.32, "lower_mark_eV": -3.0, "upper_mark_eV": -0.3}}, "shares_within_0.3_eV_of_the_valence_band_top_percent": {"I 5p": 98, "In 5p": 1, "Sr 4d": 1, "the rest": 1}, "shares_within_0.3_eV_of_the_conduction_band_bottom_percent": {"In 5s": 44, "I 5p": 41, "Sr 4d": 5, "In 5p": 1, "the rest": 9}, "shares_of_the_highest_filled_state_percent": {"I 5p": 99, "the rest": 1}, "shares_of_the_lowest_empty_state_percent": {"In 5s": 42, "I 5p": 41, "Sr 4d": 4, "In 5p": 1, "the rest": 12}}, "ground_state": {"method": "r²SCAN+rVV10", "program": "our DFT code", "energy_above_hull_meV_per_atom": 33, "magnetic_order": "none"}, "notes_on_the_results": {"notes": ["Part of In 5p lies far down, among the s bands, which pull its lower mark down to −11.6 eV, and can pull its centre too, which comes out at −4.73 eV, so neither is given as a value.", "The remaining notes are on the crystal's structure and ground state.", "The crystal's relaxation moved far from the starting structure."]}, "run_times": {"this_property": ["Our DFT code, r²SCAN+rVV10 single point with density of states, 2 runs (11 atoms, 4×4×4 k-mesh, 8×8×8 k-mesh for the density of states): 32 to 70 s each on 16 vCPUs.", "Of these, the runs added for the analysis of the shells (methods run: r²SCAN+rVV10) used 8.5 vCPU-minutes.", "Of these, the runs added for the analysis of the band edges (methods run: r²SCAN+rVV10) used 19 vCPU-minutes.", "A calculation may also rest on runs that weren't added for it."]}}